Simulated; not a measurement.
{"formula": "Y8CSe4S3", "space_group": "R-3m", "property": "orbital make-up of the electronic states", "method": {"name": "r²SCAN, with Löwdin's projections of the states", "program": "our DFT code", "known_error": "In our tests on 61 crystals, our DFT code and VASP agreed within 0.05 eV on a centre and 1 point on a share nine times in ten, but another choice of orbitals often changes a share by 10 to 60% of itself, and typically moves a centre by 0.1 eV, or by 0.3 for an early metal's d and 0.7 for a metal's p."}, "notes": ["Our DFT code projects the states on free atoms' orbitals, made orthogonal by Löwdin's method, and our own script averages over energy, so counts and shares are approximate.", "A shell's centre is the mean energy of the middle 80% of its filled states, over all its element's atoms, and its marks are the means around their 10% and 90% points. Its count includes its share of the bonds, so a formally empty shell has one too.", "Energies are from the Fermi level, and states are counted down to −17 eV. A shell may have gaps between its marks, so its centre is a mean and needn't be a level. Weight in a distant band can pull a mark far out, and the centre too.", "Densities of states are of both spins, and are converged to about 5%, except beside narrow peaks and in dips. Those at the Fermi level are averaged over about 0.1 eV, so beside a steep edge they take in its tail.", "The rest of the states lies in shells that aren't named, such as most elements' outer s, or in no orbital, as between the atoms. Most metals' empty p shells aren't projected on, so their neighbours' counts and shares take in part of that weight.", "The d shell of Y is wide enough to take in part of the neighbours' states, so its weight in the filled states and at the Fermi level can be too high.", "These states are calculated without spin–orbit coupling, which would split Se 4p."], "values": {"filled_shells": {"Y 4d": {"electrons_per_atom": 2.1, "centre_eV": null, "lower_mark_eV": null, "upper_mark_eV": -0.4}, "C 2p": {"electrons_per_atom": 3.4, "centre_eV": -2.69, "lower_mark_eV": -3.2, "upper_mark_eV": -2.4}, "Se 4p": {"electrons_per_atom": 4.7, "centre_eV": -4.76, "lower_mark_eV": -6.1, "upper_mark_eV": -3.5}, "S 3p": {"electrons_per_atom": 4.6, "centre_eV": -5.64, "lower_mark_eV": -6.5, "upper_mark_eV": -4.5}}, "states_at_the_fermi_level_per_eV_per_atom": 0.32, "mean_states_per_eV_per_atom_in_ranges_from_the_fermi_level": {"−1.5 to 0 eV": 0.24, "−0.3 to 0 eV": 0.27, "0 to 0.3 eV": 0.39, "0 to 1.5 eV": 0.52}, "shares_at_the_fermi_level_percent": {"Y 4d": 85, "Se 4p": 5, "S 3p": 3, "C 2p": 1, "the rest": 6}, "states_at_the_fermi_level_per_eV_per_atom_of_its_element": {"Y 4d": 0.55, "C 2p": 0.061, "Se 4p": 0.069, "S 3p": 0.048}}, "structure": {"cell": {"a": 7.867, "c": 19.739}, "sites": [["Y", "6c", 0, 0, 0.2573], ["Y", "18h", 0.154, 0.846, 0.0716], ["C", "3a", 0, 0, 0], ["Se", "3b", 0, 0, 0.5], ["Se", "9d", 0.5, 0, 0.5], ["S", "9e", 0.5, 0, 0]], "relaxed_in": "r²SCAN", "starting_structure": "a calculated one from the Alexandria database"}, "ground_state": {"method": "r²SCAN", "program": "our DFT code", "energy_above_hull_meV_per_atom": 0, "magnetic_order": "none"}, "notes_on_the_results": {"notes": ["Part of Y 4d lies far down, among the s bands, which pull its lower mark down to −10.9 eV, and can pull its centre too, which comes out at −3.88 eV, so neither is given as a value.", "Within 1.5 eV of the Fermi level the density of states, per eV and atom and averaged over about 0.1 eV, is highest (0.77) at +1.20 eV. Within 1.5 eV of the Fermi level it is lowest (0.10) at the lower end of that range."]}, "run_times": {"this_property": ["Our DFT code, r²SCAN single point with density of states (16 atoms, 6×6×6 k-mesh, 10×10×10 k-mesh for the density of states): 29 s on 16 vCPUs (AMD EPYC)."]}}